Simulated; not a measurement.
{"formula": "Nb2CrRu", "space_group": "P4/mmm", "property": "relaxed structure and formation energy", "method": {"name": "r²SCAN", "program": "dft", "known_error": "On alloys and other crystals with few anions or none in our tests, it missed measured formation enthalpies by 0.05 eV per atom and volumes by 1.5% on average. Its competing phases and elements may have used any of our builds. Put on one zero, their energies agreed within 0.13 meV per atom in nine of ten, but about one magnetic run in fifty ended in another state."}, "notes": ["A learned potential took the relaxation's first steps, and DFT finished it. No distortion of lower symmetry was looked for, except any that an order of spins or orbitals brings, so the crystal may be unstable against one.", "The hull is built from a list of measured and predicted phases of these elements, in the same method. Most of those were relaxed by a learned potential and then loosely by DFT, which in a few left the potential's cell as it was.", "In our tests the cohesive energies of 22 transition metals missed by 0.4 eV per atom on average, and a compound carries its elements' errors in proportion.", "The states at the Fermi level are averaged over about 0.1 eV.", "The formation energy is relative to bcc Nb, antiferromagnetic bcc Cr and hcp Ru.", "r²SCAN puts the magnetic metals Cr, Fe and Co too low in energy beside many of their compounds, so one that has been made can seem unstable, most of all where that element is among its competing phases. In our tests, the formation energies of CoSb, Co₂P, Zr₂Co, HfCo₂, FeGe, FeSi and Cr₃Si lay about 0.1 to 0.2 eV per atom above measured ones, but those of Pt's alloys with Cr or Fe (CrPt₃, FePt, FePt₃ and Fe₃Pt) lay about as far below."], "structure": {"cell": {"a": 3.114, "c": 6.268}, "sites": [["Nb", "2g", 0, 0, 0.2402], ["Cr", "1c", 0.5, 0.5, 0], ["Ru", "1d", 0.5, 0.5, 0.5]], "relaxed_in": "r²SCAN", "before_relaxation": {"source": "a calculated one from the Alexandria database", "space_group": "P4/mmm", "cell": {"a": 3.131, "c": 6.317}, "sites": [["Nb", "2g", 0, 0, 0.2391], ["Cr", "1c", 0.5, 0.5, 0], ["Ru", "1d", 0.5, 0.5, 0.5]]}}, "values": {"formation_energy_eV_per_atom": -0.158, "energy_above_hull_meV_per_atom": 49, "cohesive_energy_eV_per_atom": 5.82, "band_gap_eV": 0.0, "states_at_fermi_level_per_eV_per_atom": 0.34, "unenhanced_sommerfeld_coefficient_mJ_per_K2_per_mol_of_atoms": 0.81, "density_g_per_cm3": 9.26, "volume_Å3_per_atom": 15.2, "magnetic_order": "none", "dimensions_of_bonding": 3, "is_polar": false, "nearest_neighbours_Å": {"Nb–Cr": 2.67, "Nb–Ru": 2.74}, "neighbours": {"Nb": "4 Cr at 2.67 Å, 4 Ru at 2.74 Å and 6 Nb (1 at 3.01, 4 at 3.11 and 1 at 3.26 Å)", "Cr": "8 Nb at 2.67 Å, 4 Cr at 3.11 Å and 2 Ru at 3.13 Å", "Ru": "8 Nb at 2.74 Å, 4 Ru at 3.11 Å and 2 Cr at 3.13 Å"}, "lowest_mixture_of_other_formulas": [{"formula": "Nb2Ru", "space_group": "P-3m1", "share_of_atoms": 0.75, "formation_energy_eV_per_atom": -0.275, "structure_is_from": "OQMD"}, {"formula": "Cr", "share_of_atoms": 0.25}], "energy_above_that_mixture_meV_per_atom": 49}, "notes_on_the_results": {"notes": ["Another structure of this formula, one from the Materials Project in space group Fm-3m, lies 23 meV per atom above the crystal.", "No lower state came from starting with parallel or opposed spins."]}, "run_times": {"relaxation_and_ground_state": ["The learned potential PET-OMat, first guess at the structure, which DFT may not use (4 atoms): 10 s on 4 vCPUs (AMD EPYC).", "r²SCAN single point, 15 runs: from 6 s (4 atoms, 512 k-points, light settings) to 22 s (8 atoms, 256 k-points, spin-polarised, light settings) on 4 vCPUs (AMD EPYC), summing to 3.1 min.", "r²SCAN single point (16 atoms, 128 k-points, spin-polarised, light settings): 18 s on 16 vCPUs (AMD EPYC).", "r²SCAN relaxation (4 atoms, 576 k-points, 5 steps): 10 s on 4 vCPUs (AMD EPYC).", "r²SCAN relaxation (4 atoms, 3,388 k-points, 6 steps): 14 s on 16 vCPUs (AMD EPYC).", "r²SCAN single point with band energies (4 atoms, 810 k-points, bands at 306 k-points): 9 s on 4 vCPUs (AMD EPYC).", "Together these used 23 vCPU-minutes."]}}